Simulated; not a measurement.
{"formula": "Fe2WAl", "space_group": "P4/mmm", "property": "orbital make-up of the electronic states", "method": {"name": "r²SCAN, with Löwdin's projections of the states", "program": "our DFT code", "known_error": "In our tests on 61 crystals, our DFT code and VASP agreed within 0.05 eV on a centre and 1 point on a share nine times in ten, but another choice of orbitals often changes a share by 10 to 60% of itself, and typically moves a centre by 0.1 eV, or by 0.3 for an early metal's d and 0.7 for a metal's p."}, "notes": ["Our DFT code projects the states on free atoms' orbitals, made orthogonal by Löwdin's method, and our own script averages over energy, so counts and shares are approximate.", "A shell's centre is the mean energy of the middle 80% of its filled states, over all its element's atoms, and its marks are the means around their 10% and 90% points. Its count includes its share of the bonds, so a formally empty shell has one too.", "Energies are from the Fermi level, and states are counted down to −12 eV, or −17 for W 5d and Al 3p. A shell may have gaps between its marks, so its centre is a mean and needn't be a level. Weight in a distant band can pull a mark far out, and the centre too.", "Densities of states are of both spins, and are converged to about 5%, except beside narrow peaks and in dips. Those at the Fermi level are averaged over about 0.1 eV, so beside a steep edge they take in its tail.", "The rest of the states lies in shells that aren't named, such as most elements' outer s, or in no orbital, as between the atoms. Most metals' empty p shells aren't projected on, so their neighbours' counts and shares take in part of that weight.", "These states are calculated without spin–orbit coupling, which would split W 5d.", "The remaining notes are on the crystal's structure and ground state.", "r²SCAN puts the magnetic metals Cr, Fe and Co too low in energy beside many of their compounds, so one that has been made can seem unstable, most of all where that element is among its competing phases.", "r²SCAN can give a metal moments that are too large, or that the real one lacks, and can choose the wrong order."], "caution": "The crystal's structure or ground state is in some doubt; see the notes after the results.", "values": {"filled_shells": {"Fe 3d": {"electrons_per_atom": 6.8, "centre_eV": -2.15, "lower_mark_eV": -4.2, "upper_mark_eV": -0.6}, "W 5d": {"electrons_per_atom": 5.0, "centre_eV": -2.67, "lower_mark_eV": -4.9, "upper_mark_eV": -0.6}, "Al 3p": {"electrons_per_atom": 2.5, "centre_eV": -3.75, "lower_mark_eV": -7.3, "upper_mark_eV": -1.0}}, "states_at_the_fermi_level_per_eV_per_atom": 0.45, "mean_states_per_eV_per_atom_in_ranges_from_the_fermi_level": {"−1.5 to 0 eV": 1.34, "−0.3 to 0 eV": 0.58, "0 to 0.3 eV": 0.47, "0 to 1.5 eV": 0.43}, "shares_at_the_fermi_level_percent": {"Fe 3d": 59, "W 5d": 26, "Al 3p": 8, "the rest": 7}, "states_at_the_fermi_level_per_eV_per_atom_of_its_element": {"Fe 3d": 0.53, "W 5d": 0.46, "Al 3p": 0.15}}, "structure": {"cell": {"a": 2.937, "c": 6.037}, "sites": [["Fe", "2g", 0, 0, 0.2547], ["W", "1c", 0.5, 0.5, 0], ["Al", "1d", 0.5, 0.5, 0.5]], "relaxed_in": "r²SCAN", "starting_structure": "a calculated one from the Open Quantum Materials Database"}, "ground_state": {"method": "r²SCAN", "program": "our DFT code", "energy_above_hull_meV_per_atom": 134, "magnetic_order": "antiferromagnetic"}, "notes_on_the_results": {"notes": ["Within 1.5 eV of the Fermi level the density of states, per eV and atom and averaged over about 0.1 eV, is highest (1.98) at −1.05 eV. It stays above half of that from −1.48 to −0.43 eV. Within 1.5 eV of the Fermi level it is lowest (0.29) at +0.65 eV.", "The remaining notes are on the crystal's structure and ground state.", "Another structure of this formula, one from the Materials Project in space group Fm-3m, lies 70 meV per atom below the crystal."]}, "run_times": {"this_property": ["Our DFT code, r²SCAN single point with density of states (8 atoms, 9×9×9 k-mesh, 17×17×17 k-mesh for the density of states, spin-polarised): 23 s on 16 vCPUs (AMD EPYC)."]}}